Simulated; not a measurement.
{"material": "amorphous SiO₂/largely crystalline HfO₂ with an oxide layer of 75% Li and 25% Ta", "family": "dipole layers between amorphous silica and largely crystalline hafnia", "design": {"dopant": "Ta", "codopant": "Li", "share": 75}, "added_cations_1e14_per_cm2": {"Li": 5.44, "Ta": 1.81}, "method": "Learned potentials made this structure. NEP89 quenched the two films, and PET-MAD relaxed them, and then, with every mass set to 25 u, melted the middle of the stack at 5000 K, held it at 3200 K for 4.5 ps, cooled it to 1400 K in 9 ps and then to 100 K, and relaxed it. r²SCAN at 500 eV (PAW, Γ point, dipole correction) then relaxed it for up to 12 steps, towards 0.12 eV/Å. Atoms tagged 0 stayed where the potentials put them, and those tagged 2 moved as one body. The undoped stacks' and crystalline oxides' values were calculated beforehand in the DFT code, with the same PAW files. A threshold shift is the vacuum step of a blank, which is the same stack with a layer of HfO₂, less this stack's.", "check_against_measurements": "This method missed its check: for six elements, differences between mean shifts were 0.32 V off, where 0.25 was allowed and predicting no change gives 0.44. That supports a large change's direction, and not its size. The other quantities are unchecked. No measured shift was compared for Li.", "limits": "There is no silicon channel, gate metal or fixed charge, and the layer was put at the interface by hand. The potentials have no explicit long-range electrostatics. PET-MAD's energies favour large dipoles more than r²SCAN's do, so it probably exaggerates differences between layers. The slab's free faces can set its gap. The melt's height is fixed by an assumed volume for each oxide, which the added thickness mostly repeats.", "note": "This is one small glass. Its step scatters from glass to glass by 0.6 to 1.2 V, depending on the layer, so only the mean of many is a prediction. A state's shares are as the DFT code divides it among the atoms, and another division would give other shares.", "zero_of_the_shifts": "The blank only adds HfO₂ to HfO₂, which should shift nothing, yet its vacuum step lies 0.26 ± 0.05 V from that of the stack with no layer, for an unknown cause. So the zero of these shifts is unsure by about that much, and those from the blank were mostly more negative than the measured ones.", "threshold_shift_of_all_cells_V": {"mean": -0.899, "standard_error": 0.077, "cells": 127, "mean_from_the_stack_with_no_layer": -0.644}, "r2SCAN": {"vacuum_step_hafnia_less_silica_eV": -0.939, "slab_gap_eV": 4.17, "highest_filled_state_shares": {"O": 0.93, "Si": 0.0, "Hf": 0.05, "Li": 0.02, "Ta": 0.0}, "lowest_empty_state_shares": {"O": 0.4, "Si": 0.01, "Hf": 0.3, "Li": 0.01, "Ta": 0.27}, "threshold_shift_V": -0.116, "largest_force_left_eV_per_angstrom": 0.073, "dopants": {"Li": {"effective_coordination_number": 3.27, "oxygen_bond_angstrom": 1.971, "share_of_its_oxygens_on_Si": 0.19, "share_of_its_oxygens_on_Hf": 0.75}, "Ta": {"effective_coordination_number": 4.98, "oxygen_bond_angstrom": 1.936, "share_of_its_oxygens_on_Si": 0.18, "share_of_its_oxygens_on_Hf": 0.82}}, "Si_O_Si_bridges": 44, "oxygens_on_one_Si": 8, "O_O_bonds": 0}, "structure_from_the_learned_potentials": {"cell_angstrom": [10.5, 10.5, 28.0], "elements": "O Si O O O Si Si Si Si O O Si O O Si O O Si O O O Si O O O O O Si Si Si O O O O O Si O Si O Si O O O Si Si O O O Si Si O O Si O Si O O O O O O Si O O Si O O O O O O Si Hf O O Hf O Hf O Hf O O Hf O Hf O O O O O Hf Hf Hf O O Hf O O O Hf O Hf O Hf O O O O Hf Hf Hf Hf O Hf O O O Hf O O O O O Hf O Hf O O O O Hf O O O O Hf O O O O O Hf O O O Li O O O O Li Li Li Li Ta O O Li Ta O", "tags": "0001011010000111101011011110001101000101110000011001111010000110010101112222112111222211111122212211222211112211122221122121221111122111212222111111111111111111", "positions_angstrom": [[9.705, 2.914, 5.263], [5.353, 4.503, 6.674], [2.316, 9.972, 5.788], [6.02, 3.267, 10.507], [0.91, 6.389, 7.604], [10.414, 7.234, 10.742], [5.757, 9.144, 11.011], [0.956, 6.766, 6.005], [3.039, 6.006, 13.798], [6.154, 0.969, 7.87], [7.594, 1.298, 5.702], [10.492, 2.656, 8.414], [0.578, 3.699, 7.318], [6.32, 8.261, 9.782], [4.544, 2.509, 10.793], [4.574, 6.461, 13.594], [2.587, 10.301, 9.993], [9.18, 1.547, 6.04], [5.673, 0.045, 10.175], [6.654, 5.392, 6.295], [1.117, 3.581, 11.679], [3.223, 10.359, 11.476], [1.204, 1.643, 8.792], [2.168, 7.264, 14.474], [6.627, 8.858, 12.333], [4.073, 1.256, 11.833], [10.263, 5.665, 11.053], [7.882, 5.614, 7.3], [3.874, 9.891, 6.325], [2.011, 6.292, 8.79], [1.262, 7.359, 9.825], [6.694, 5.884, 10.232], [5.508, 2.968, 6.157], [2.415, 5.79, 12.301], [10.183, 0.298, 5.69], [0.75, 9.684, 6.254], [4.953, 0.424, 5.622], [7.5, 7.187, 9.562], [9.308, 1.839, 7.639], [2.359, 4.554, 11.272], [1.964, 10.186, 12.483], [3.726, 3.737, 11.416], [0.666, 5.363, 5.182], [6.073, 1.426, 6.304], [3.725, 6.947, 6.487], [9.153, 5.271, 6.456], [5.13, 4.514, 8.295], [2.251, 4.973, 9.688], [10.131, 4.067, 11.187], [10.303, 4.247, 5.997], [4.221, 5.457, 6.03], [9.887, 3.337, 9.759], [1.165, 0.073, 9.226], [1.446, 8.618, 16.778], [6.334, 4.486, 9.445], [3.804, 10.355, 7.889], [0.118, 10.322, 10.463], [2.442, 7.147, 5.551], [4.506, 8.368, 6.25], [0.769, 9.697, 7.887], [0.193, 8.203, 5.788], [0.367, 9.832, 12.025], [10.079, 0.07, 13.169], [7.91, 7.113, 7.951], [4.909, 0.551, 8.839], [2.826, 4.734, 14.779], [7.689, 4.542, 8.522], [4.167, 1.923, 9.344], [3.37, 6.848, 8.083], [4.216, 9.07, 11.601], [8.911, 7.621, 10.218], [2.066, 7.283, 16.072], [0.935, 6.592, 22.38], [0.927, 2.59, 20.812], [0.935, 5.116, 20.996], [4.433, 1.338, 22.392], [7.786, 0.793, 17.075], [6.43, 9.633, 16.805], [2.684, 5.442, 22.812], [0.837, 2.188, 18.702], [6.213, 8.105, 15.482], [6.28, 3.79, 19.096], [6.182, 4.002, 21.286], [6.185, 0.19, 22.818], [0.931, 1.335, 22.392], [7.931, 10.369, 20.998], [5.928, 6.503, 18.395], [6.562, 4.223, 15.245], [2.647, 3.661, 19.201], [0.176, 8.212, 12.003], [6.393, 4.833, 17.332], [4.605, 2.468, 18.609], [7.933, 6.591, 22.383], [4.43, 7.839, 20.804], [0.933, 10.37, 20.99], [9.691, 4.83, 17.407], [2.682, 2.632, 22.766], [7.928, 2.592, 20.806], [9.84, 6.357, 18.779], [0.853, 7.713, 18.759], [6.185, 7.882, 22.76], [7.932, 1.34, 22.39], [4.434, 10.367, 21.003], [2.683, 4.0, 21.29], [9.74, 3.711, 19.105], [2.923, 1.287, 18.426], [0.786, 0.596, 17.342], [4.374, 9.414, 17.272], [6.183, 9.253, 21.288], [9.682, 9.256, 21.276], [6.899, 2.007, 15.75], [6.269, 7.411, 13.724], [4.376, 4.41, 17.333], [4.434, 6.586, 22.387], [2.677, 7.884, 22.757], [9.675, 2.636, 22.768], [7.929, 7.841, 20.797], [2.566, 5.014, 17.718], [2.569, 6.463, 19.078], [9.684, 5.447, 22.81], [4.432, 5.115, 20.997], [9.63, 1.192, 19.102], [9.683, 7.887, 22.747], [4.356, 7.817, 18.631], [4.43, 2.588, 20.807], [2.682, 9.253, 21.282], [5.134, 2.27, 16.612], [6.218, 8.87, 19.032], [8.158, 8.724, 17.165], [7.898, 2.374, 14.054], [7.96, 7.518, 18.642], [9.684, 0.192, 22.808], [6.183, 5.44, 22.811], [8.036, 5.986, 17.148], [2.565, 9.066, 19.085], [7.9, 2.07, 18.805], [2.678, 0.19, 22.811], [6.068, 1.218, 18.977], [7.932, 5.119, 20.995], [0.935, 7.841, 20.794], [6.18, 2.633, 22.761], [9.681, 4.004, 21.291], [9.637, 4.537, 15.185], [0.989, 3.632, 17.161], [3.47, 6.889, 16.783], [8.465, 0.815, 13.225], [2.777, 0.326, 15.454], [7.644, 6.023, 13.485], [9.022, 3.828, 12.313], [1.003, 6.191, 16.76], [4.367, 3.818, 15.458], [1.073, 4.095, 15.16], [4.398, 0.35, 14.618], [9.466, 10.243, 17.792], [8.219, 4.3, 14.033], [6.157, 0.272, 15.108], [8.018, 3.368, 17.186], [1.227, 0.24, 14.291], [2.527, 10.343, 17.208], [9.749, 8.874, 19.18]]}, "structure_after_r2SCAN": {"cell_angstrom": [10.5, 10.5, 28.0], "elements": "O Si O O O Si Si Si Si O O Si O O Si O O Si O O O Si O O O O O Si Si Si O O O O O Si O Si O Si O O O Si Si O O O Si Si O O Si O Si O O O O O O Si O O Si O O O O O O Si Hf O O Hf O Hf O Hf O O Hf O Hf O O O O O Hf Hf Hf O O Hf O O O Hf O Hf O Hf O O O O Hf Hf Hf Hf O Hf O O O Hf O O O O O Hf O Hf O O O O Hf O O O O Hf O O O O O Hf O O O Li O O O O Li Li Li Li Ta O O Li Ta O", "tags": "0001011010000111101011011110001101000101110000011001111010000110010101112222112111222211111122212211222211112211122221122121221111122111212222111111111111111111", "positions_angstrom": [[9.705, 2.914, 5.263], [5.353, 4.503, 6.674], [2.316, 9.972, 5.788], [6.015, 3.265, 10.498], [0.91, 6.389, 7.604], [10.425, 7.264, 10.717], [5.763, 9.166, 10.994], [0.956, 6.766, 6.005], [3.135, 6.026, 13.665], [6.154, 0.969, 7.87], [7.594, 1.298, 5.702], [10.492, 2.656, 8.414], [0.578, 3.699, 7.318], [6.313, 8.27, 9.767], [4.544, 2.496, 10.768], [4.68, 6.44, 13.463], [2.585, 10.298, 9.989], [9.18, 1.547, 6.04], [5.684, 0.066, 10.168], [6.654, 5.392, 6.295], [1.1, 3.601, 11.664], [3.212, 10.352, 11.48], [1.204, 1.643, 8.792], [2.274, 7.306, 14.278], [6.676, 8.926, 12.293], [4.072, 1.252, 11.8], [10.31, 5.69, 10.991], [7.882, 5.614, 7.3], [3.874, 9.891, 6.325], [2.011, 6.292, 8.79], [1.284, 7.381, 9.81], [6.684, 5.894, 10.218], [5.508, 2.968, 6.157], [2.469, 5.805, 12.194], [10.183, 0.298, 5.69], [0.75, 9.684, 6.254], [4.953, 0.424, 5.622], [7.497, 7.2, 9.556], [9.308, 1.839, 7.639], [2.357, 4.54, 11.217], [1.934, 10.198, 12.46], [3.714, 3.716, 11.381], [0.666, 5.363, 5.182], [6.073, 1.426, 6.304], [3.725, 6.947, 6.487], [9.153, 5.271, 6.456], [5.13, 4.514, 8.295], [2.232, 4.943, 9.637], [10.136, 4.106, 11.124], [10.303, 4.247, 5.997], [4.221, 5.457, 6.03], [9.886, 3.364, 9.719], [1.161, 0.072, 9.231], [1.579, 8.657, 16.573], [6.334, 4.488, 9.444], [3.804, 10.355, 7.889], [0.103, 10.328, 10.456], [2.442, 7.147, 5.551], [4.506, 8.368, 6.25], [0.769, 9.697, 7.887], [0.193, 8.203, 5.788], [0.335, 9.843, 12.025], [10.031, 0.04, 13.184], [7.91, 7.113, 7.951], [4.909, 0.551, 8.839], [2.924, 4.772, 14.678], [7.689, 4.542, 8.522], [4.163, 1.926, 9.315], [3.37, 6.848, 8.083], [4.223, 9.07, 11.573], [8.908, 7.63, 10.212], [2.193, 7.325, 15.871], [1.11, 6.593, 22.138], [1.102, 2.591, 20.57], [1.11, 5.116, 20.754], [4.608, 1.339, 22.15], [8.018, 0.832, 16.868], [6.633, 9.698, 16.66], [2.86, 5.443, 22.57], [1.005, 2.211, 18.467], [6.292, 8.093, 15.429], [6.432, 3.783, 18.865], [6.357, 4.002, 21.044], [6.36, 0.191, 22.576], [1.106, 1.336, 22.149], [8.106, 10.37, 20.755], [6.07, 6.521, 18.22], [6.626, 4.219, 15.094], [2.824, 3.68, 18.939], [0.172, 8.219, 11.991], [6.546, 4.899, 17.162], [4.746, 2.46, 18.341], [8.108, 6.592, 22.14], [4.605, 7.84, 20.562], [1.108, 10.371, 20.748], [9.849, 4.853, 17.184], [2.857, 2.633, 22.524], [8.103, 2.592, 20.564], [9.999, 6.346, 18.579], [1.019, 7.686, 18.534], [6.36, 7.882, 22.518], [8.107, 1.341, 22.148], [4.609, 10.367, 20.761], [2.858, 4.001, 21.048], [9.892, 3.704, 18.863], [3.064, 1.285, 18.26], [0.94, 0.664, 17.09], [4.535, 9.484, 17.078], [6.358, 9.254, 21.046], [9.857, 9.257, 21.034], [7.046, 2.046, 15.596], [6.338, 7.453, 13.66], [4.563, 4.351, 17.076], [4.609, 6.587, 22.145], [2.852, 7.885, 22.515], [9.85, 2.637, 22.526], [8.104, 7.842, 20.555], [2.748, 5.014, 17.436], [2.757, 6.451, 18.824], [9.859, 5.447, 22.568], [4.607, 5.116, 20.755], [9.818, 1.191, 18.9], [9.858, 7.888, 22.505], [4.513, 7.846, 18.388], [4.605, 2.588, 20.565], [2.857, 9.253, 21.04], [5.148, 2.1, 16.272], [6.408, 8.895, 18.79], [8.349, 8.759, 16.939], [8.041, 2.396, 13.934], [8.153, 7.55, 18.413], [9.859, 0.193, 22.566], [6.358, 5.441, 22.568], [8.198, 6.02, 16.944], [2.724, 9.06, 18.853], [8.106, 2.085, 18.579], [2.853, 0.19, 22.569], [6.235, 1.224, 18.646], [8.108, 5.12, 20.752], [1.11, 7.842, 20.551], [6.355, 2.633, 22.519], [9.856, 4.004, 21.049], [9.78, 4.565, 14.984], [1.147, 3.662, 16.923], [3.62, 6.929, 16.544], [8.244, 0.479, 13.431], [2.908, 0.328, 15.27], [7.724, 6.086, 13.439], [8.945, 3.898, 12.15], [1.146, 6.24, 16.578], [4.559, 3.842, 15.212], [1.182, 4.033, 14.944], [4.639, 0.68, 14.853], [9.671, 10.273, 17.544], [8.299, 4.335, 13.908], [6.498, 0.257, 14.863], [8.159, 3.41, 16.973], [1.237, 0.229, 14.282], [2.67, 10.352, 17.017], [9.93, 8.871, 18.934]]}, "run_times": ["melt and quench of 2 cells with the learned potential PET-MAD, 64 runs (160 atoms): 2,686 to 5,239 s each on 4 vCPUs (AMD EPYC, Intel Xeon).", "r²SCAN relaxation, 127 runs (160 atoms): 99 to 911 s each on 16 vCPUs (AMD EPYC, Intel Xeon).", "HSE06 single point, 3 runs (160 atoms): 622 to 738 s each on 16 vCPUs (Intel Xeon)."]}